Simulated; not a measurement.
{"material": "Mo₂S₃ on GaN(000-1)", "family": "contacts to nitride semiconductors", "design": {"semiconductor": "GaN", "face": "(000-1)", "contact": "Mo2S3"}, "name": "Mo₂S₃ on GaN(000-1)", "semiconductor": "GaN", "semiconductor_face": "(000-1)", "contact": "Mo2S3", "contact_structure": "relaxed from COD 1527605", "contact_space_group": "P2_1/m", "spin": "none, so any magnetic order is left out", "terminating_element": null, "segregated_element": null, "method": "Periodic cells of alternating semiconductor and contact, each with two interfaces and its own orientation of the contact, which takes the strain. The learned potential PET-MAD chose each cell's endings and arrangement. Our DFT code then relaxed all but the semiconductor's middle in r²SCAN (PAW, 480 eV). A barrier joins r²SCAN's Fermi level to the bulk's HSE06 band edges through the electrostatic potential in that middle, with spin–orbit coupling in the valence edge. It is the named face's, and the interface energy is the mean of that face's and the opposite one's. The interface energy is against the bulk semiconductor and the strained contact, whose strain energy is the learned potential's, at the chemical potentials given, which are in the middle of any range that is left free, and against the pure element for any added atoms. That with no reservoir has each cell at the potentials that favour it least, of those that the two crystals allow. A relaxation has settled once its forces are under 0.12 eV/Å and the next step promises under 0.03 eV, or once they are under 0.35 eV/Å and two steps have gained under 0.03 eV.", "check_against_measurements": {"summary": "This method failed its comparison with measurements on such contacts. Against published electron barriers of 13 contacts on GaN and AlN, it was 1.16 eV off (root mean square), though studies of n-type and p-type layers differ by more than that among themselves. Within one study, the difference between two contacts was 1.00 eV off, which is worse than the 0.42 eV of predicting none. AlGaN₂, BN, most compounds and interface energies are unchecked. That comparison came before the search was made to favour stoichiometric faces, and a rerun of most of its cases was still worse than predicting none. The calculated gaps of GaN and AlN are 3.15 and 5.61 eV, against a measured 3.43 (Liu et al., MRS Proceedings) and 6.02 (Physical Review B 82, 075208, 2010). So these values are this method's, and aren't known to be a real contact's.", "properties": {}}, "notes": ["with one cell, the barrier is that of the arrangement found, and another search could give a different one", "on this polar face the barrier is rough, as the potential's slope in the semiconductor's middle is followed in a straight line to the face", "every interface is clean and at 0 K; the search lets the outer 3 to 4 Å of each crystal mix, which for a reactive metal can take up most or all of the contact, as that may be only 11 Å thick", "the search is short and can miss the lowest arrangement, and the barriers have no image lowering or band bending", "the k-mesh is shifted to leave out the zone's centre, so states at a band's very edge aren't sampled; a negative barrier means that the Fermi level lies in the band, and its size is rough", "VASP supplied the band edges' small steps from the k-mesh to the true extrema, and the spin–orbit shift", "in choosing the cells, any more or less N than a stoichiometric face has was priced at whichever end of the semiconductor's range of chemical potentials favours it least", "the search could add or remove outer atoms, so the element that meets the contact needn't be the one that usually ends this face"], "electron_barrier_eV": 1.92, "hole_barrier_eV": 1.23, "hse06_band_gap_eV": 3.15, "interface_energy_J_per_m2": 1.63, "interface_energy_with_no_reservoir_J_per_m2": 1.78, "values_are": "means over the cells", "cells_without_a_result": 0, "barrier_standard_error_eV": 0.27, "barrier_standard_error_is": "from the 0.27 eV by which such a contact's cells usually scatter", "chemical_potentials_against_the_elements_eV": {"Ga": -0.65, "N": -0.65, "Mo": -1.02, "S": -0.68}, "cells": [{"contact_face": "(101)", "contact_strains_percent": [-0.7, -5.4], "area_angstrom2": 70.4, "formula": "Ga72Mo24N72S38", "electron_barrier_eV": 1.92, "hole_barrier_eV": 1.23, "interface_energy_J_per_m2": 1.63, "rough_electron_barrier_at_the_opposite_face_eV": 0.29, "k_mesh": [4, 2, 1], "largest_force_eV_per_angstrom": 0.111, "relaxation_settled": true, "thickest_mixed_layer_angstrom": 0.0, "contact_atoms": 62, "contact_atoms_over_3.6_angstrom_from_the_semiconductors": 44, "structure_from_the_learned_potential": {"lattice_angstrom": [[6.377, 0.0, 0.0], [0.0, 11.045, 0.0], [1.586, 6.261, 38.117]], "species": ["Mo", "Mo", "S", "S", "Mo", "Mo", "S", "S", "S", "S", "S", "S", "Ga", "Ga", "N", "Ga", "Ga", "Ga", "Ga", "Ga", "N", "N", "Ga", "N", "N", "N", "N", "N", "N", "Ga", "Ga", "Ga", "Ga", "Ga", "Ga", "Ga", "N", "N", "N", "Ga", "N", "N", "N", "N", "Ga", "Ga", "Ga", "Ga", "Ga", "Ga", "Ga", "Ga", "N", "N", "N", "N", "N", "N", "N", "N", "Ga", "Ga", "Ga", "Ga", "Ga", "Ga", "Ga", "Ga", "N", "N", "N", "N", "N", "N", "N", "N", "Ga", "Ga", "Ga", "Ga", "Ga", "Ga", "Ga", "Ga", "N", "N", "N", "N", "N", "N", "N", "N", "Ga", "Ga", "Ga", "Ga", "Ga", "Ga", "Ga", "Ga", "N", "N", "N", "N", "N", "N", "N", "N", "Ga", "Ga", "Ga", "Ga", "Ga", "Ga", "Ga", "Ga", "N", "N", "N", "N", "N", "N", "N", "N", "Ga", "Ga", "Ga", "Ga", "Ga", "Ga", "N", "N", "N", "N", "N", "Ga", "N", "Ga", "N", "N", "Ga", "Ga", "Ga", "Ga", "N", "Ga", "Ga", "N", "Ga", "Ga", "N", "N", "N", "N", "N", "N", "S", "S", "Mo", "Mo", "S", "S", "S", "Mo", "Mo", "S", "S", "Mo", "Mo", "S", "S", "Mo", "Mo", "S", "S", "S", "S", "S", "S", "S", "Mo", "Mo", "S", "S", "Mo", "Mo", "Mo", "Mo", "S", "S", "Mo", "Mo", "S", "S", "S", "S", "S", "S", "S", "S", "Mo", "Mo", "S", "S", "Mo", "Mo"], "cartesian_positions_angstrom": [[1.425, 4.978, -14.424], [4.939, 4.975, -14.385], [1.597, 7.248, -14.647], [4.765, 7.272, -14.503], [3.286, 0.732, -13.635], [6.282, 0.644, -13.673], [4.748, 9.942, -13.5], [1.626, 10.052, -13.47], [1.551, 2.458, -13.032], [4.835, 2.53, -13.031], [3.168, 5.226, -12.787], [0.017, 5.662, -12.668], [1.598, 2.723, -10.701], [4.782, 2.735, -10.675], [6.375, 9.247, -10.192], [3.187, 5.489, -10.577], [3.195, 0.118, -10.928], [1.591, 8.29, -10.488], [6.383, 5.466, -10.492], [4.784, 8.287, -10.507], [4.785, 0.902, -10.062], [1.593, 0.89, -10.076], [6.371, 11.158, -10.927], [3.19, 9.248, -10.193], [3.186, 3.645, -10.026], [0.006, 3.627, -10.015], [1.605, 6.454, -10.003], [4.775, 6.45, -10.014], [6.377, 11.049, -7.476], [1.594, 0.908, -8.135], [4.783, 0.911, -8.124], [3.187, 3.644, -8.063], [0.003, 3.636, -8.049], [3.191, 9.248, -8.103], [1.602, 6.436, -8.017], [4.776, 6.435, -8.024], [3.188, 0.005, -7.478], [4.782, 8.302, -7.51], [1.595, 8.304, -7.511], [6.376, 9.246, -8.099], [4.78, 2.741, -7.45], [1.597, 2.736, -7.451], [6.377, 5.507, -7.465], [3.189, 5.503, -7.452], [0.001, 5.514, -5.486], [1.595, 8.295, -5.504], [0.001, 0.007, -5.51], [1.596, 2.749, -5.492], [3.19, 5.512, -5.48], [4.783, 8.294, -5.504], [3.188, 0.006, -5.509], [4.783, 2.751, -5.492], [4.784, 6.45, -4.89], [6.377, 9.205, -4.892], [4.783, 0.913, -4.877], [6.378, 3.677, -4.878], [1.594, 6.45, -4.891], [3.189, 9.205, -4.891], [1.594, 0.912, -4.876], [3.188, 3.675, -4.875], [4.783, 6.443, -2.917], [6.377, 9.204, -2.917], [4.783, 0.92, -2.917], [6.377, 3.682, -2.917], [1.594, 6.443, -2.917], [3.188, 9.204, -2.917], [1.594, 0.92, -2.917], [3.188, 3.682, -2.917], [0.0, 5.522, -2.277], [1.594, 8.284, -2.277], [0.0, 0.0, -2.277], [1.594, 2.761, -2.277], [3.188, 5.522, -2.277], [4.783, 8.284, -2.277], [3.188, 0.0, -2.277], [4.783, 2.761, -2.277], [0.0, 5.522, -0.32], [1.594, 8.284, -0.32], [0.0, 0.0, -0.32], [1.594, 2.761, -0.32], [3.188, 5.522, -0.32], [4.783, 8.284, -0.32], [3.188, 0.0, -0.32], [4.783, 2.761, -0.32], [4.783, 6.443, 0.32], [6.377, 9.204, 0.32], [4.783, 0.92, 0.32], [6.377, 3.682, 0.32], [1.594, 6.443, 0.32], [3.188, 9.204, 0.32], [1.594, 0.92, 0.32], [3.188, 3.682, 0.32], [4.783, 6.443, 2.277], [6.377, 9.204, 2.277], [4.783, 0.92, 2.277], [6.377, 3.682, 2.277], [1.594, 6.443, 2.277], [3.188, 9.204, 2.277], [1.594, 0.92, 2.277], [3.188, 3.682, 2.277], [0.0, 5.522, 2.917], [1.594, 8.284, 2.917], [0.0, 0.0, 2.917], [1.594, 2.761, 2.917], [3.188, 5.522, 2.917], [4.783, 8.284, 2.917], [3.188, 0.0, 2.917], [4.783, 2.761, 2.917], [0.002, 5.549, 4.884], [1.595, 8.276, 4.88], [0.002, -0.012, 4.864], [1.595, 2.766, 4.854], [3.189, 5.549, 4.884], [4.784, 8.278, 4.88], [3.189, -0.012, 4.864], [4.783, 2.765, 4.856], [4.783, 6.459, 5.548], [6.378, 9.199, 5.53], [4.782, 0.912, 5.486], [6.378, 3.69, 5.459], [1.594, 6.458, 5.552], [3.188, 9.199, 5.53], [1.595, 0.915, 5.488], [3.188, 3.689, 5.461], [0.002, 3.71, 7.396], [3.187, 3.709, 7.398], [4.784, 0.913, 7.422], [1.594, 0.923, 7.426], [3.186, 9.187, 7.486], [0.003, 9.189, 7.486], [4.783, 2.758, 7.978], [1.593, 2.766, 7.999], [0.003, -0.0, 8.081], [3.186, -0.004, 8.088], [3.191, 5.498, 8.097], [4.783, 6.448, 7.548], [-0.003, 5.498, 8.1], [1.595, 6.449, 7.558], [4.78, 8.334, 8.207], [1.596, 8.333, 8.216], [4.789, 2.828, 9.884], [1.592, 2.843, 9.917], [0.01, 10.968, 9.998], [3.178, 10.992, 10.001], [4.783, 6.423, 10.546], [3.189, 5.497, 10.117], [0.002, 5.493, 10.122], [1.596, 6.409, 10.542], [4.813, 8.261, 10.204], [1.566, 8.244, 10.224], [4.787, 0.938, 10.511], [1.589, 0.96, 10.53], [3.206, 3.56, 10.636], [6.363, 3.559, 10.657], [6.376, 9.314, 10.986], [3.181, 9.361, 11.069], [4.777, 1.109, 12.217], [1.61, 1.142, 12.248], [3.323, 2.956, 12.81], [6.237, 2.956, 12.864], [1.594, 4.588, 12.925], [4.783, 4.758, 13.008], [4.779, 7.356, 13.009], [4.624, 9.683, 12.92], [1.751, 9.658, 12.943], [1.607, 7.355, 13.181], [6.377, 10.345, 14.455], [6.266, 8.06, 14.636], [3.306, 8.028, 14.672], [3.179, 10.325, 14.65], [3.185, 2.023, 14.977], [1.735, 3.815, 15.043], [4.63, 3.824, 15.09], [6.362, 2.204, 15.078], [6.359, 5.658, 15.75], [3.184, 5.689, 15.783], [4.799, 8.177, 16.723], [1.579, 8.12, 16.707], [4.778, 0.509, 17.292], [1.595, 0.699, 17.373], [6.512, 9.93, 17.389], [3.036, 9.934, 17.434], [4.749, 3.478, 17.72], [1.604, 3.51, 17.602], [4.878, 5.794, 17.837], [1.471, 5.825, 17.828], [6.455, 4.074, 19.291], [3.08, 4.118, 19.303], [6.349, 6.383, 19.565], [3.182, 6.436, 19.38], [4.893, 10.882, 19.508], [1.453, 10.888, 19.555], [6.361, 9.074, 19.531], [3.17, 9.246, 19.608], [6.347, 1.709, 20.03], [3.18, 1.665, 20.093], [4.766, 4.18, 21.36], [1.574, 4.222, 21.375], [4.756, 7.68, 22.234], [1.595, 7.533, 22.203], [6.244, 5.919, 22.33], [3.298, 5.905, 22.385], [4.786, 10.447, 22.224], [1.555, 10.397, 22.063], [4.871, 1.709, 22.003], [1.483, 1.735, 21.986]]}, "structure_relaxed_in_r2scan": {"lattice_angstrom": [[6.377, 0.0, 0.0], [0.0, 11.045, 0.0], [1.608, 6.085, 38.122]], "species": ["Mo", "Mo", "S", "S", "Mo", "Mo", "S", "S", "S", "S", "S", "S", "Ga", "Ga", "N", "Ga", "Ga", "Ga", "Ga", "Ga", "N", "N", "Ga", "N", "N", "N", "N", "N", "N", "Ga", "Ga", "Ga", "Ga", "Ga", "Ga", "Ga", "N", "N", "N", "Ga", "N", "N", "N", "N", "Ga", "Ga", "Ga", "Ga", "Ga", "Ga", "Ga", "Ga", "N", "N", "N", "N", "N", "N", "N", "N", "Ga", "Ga", "Ga", "Ga", "Ga", "Ga", "Ga", "Ga", "N", "N", "N", "N", "N", "N", "N", "N", "Ga", "Ga", "Ga", "Ga", "Ga", "Ga", "Ga", "Ga", "N", "N", "N", "N", "N", "N", "N", "N", "Ga", "Ga", "Ga", "Ga", "Ga", "Ga", "Ga", "Ga", "N", "N", "N", "N", "N", "N", "N", "N", "Ga", "Ga", "Ga", "Ga", "Ga", "Ga", "Ga", "Ga", "N", "N", "N", "N", "N", "N", "N", "N", "Ga", "Ga", "Ga", "Ga", "Ga", "Ga", "N", "N", "N", "N", "N", "Ga", "N", "Ga", "N", "N", "Ga", "Ga", "Ga", "Ga", "N", "Ga", "Ga", "N", "Ga", "Ga", "N", "N", "N", "N", "N", "N", "S", "S", "Mo", "Mo", "S", "S", "S", "Mo", "Mo", "S", "S", "Mo", "Mo", "S", "S", "Mo", "Mo", "S", "S", "S", "S", "S", "S", "S", "Mo", "Mo", "S", "S", "Mo", "Mo", "Mo", "Mo", "S", "S", "Mo", "Mo", "S", "S", "S", "S", "S", "S", "S", "S", "Mo", "Mo", "S", "S", "Mo", "Mo"], "cartesian_positions_angstrom": [[1.425, 5.074, -14.464], [4.965, 5.065, -14.4], [1.591, 7.339, -14.719], [4.797, 7.345, -14.553], [3.194, 0.695, -13.655], [6.36, 0.651, -13.667], [4.764, 10.033, -13.363], [1.604, 10.046, -13.345], [1.569, 2.537, -13.062], [4.811, 2.555, -13.067], [3.173, 5.537, -12.799], [0.036, 5.734, -12.67], [1.594, 2.723, -10.728], [4.78, 2.727, -10.729], [6.376, 9.248, -10.151], [3.185, 5.479, -10.603], [3.187, 0.131, -10.969], [1.592, 8.287, -10.528], [6.383, 5.476, -10.501], [4.784, 8.289, -10.526], [4.781, 0.911, -10.072], [1.591, 0.906, -10.07], [6.374, 11.171, -10.971], [3.188, 9.249, -10.157], [3.187, 3.64, -10.039], [-0.001, 3.629, -10.026], [1.609, 6.453, -9.988], [4.771, 6.45, -10.001], [6.375, 11.053, -7.476], [1.593, 0.915, -8.153], [4.782, 0.916, -8.153], [3.188, 3.643, -8.085], [-0.0, 3.635, -8.071], [3.188, 9.247, -8.119], [1.603, 6.441, -8.028], [4.775, 6.439, -8.034], [3.188, 0.008, -7.477], [4.781, 8.305, -7.494], [1.595, 8.308, -7.49], [6.377, 9.246, -8.116], [4.779, 2.743, -7.447], [1.596, 2.743, -7.447], [6.377, 5.507, -7.457], [3.189, 5.502, -7.445], [-0.0, 5.514, -5.492], [1.594, 8.299, -5.508], [-0.0, 0.007, -5.519], [1.595, 2.752, -5.5], [3.189, 5.512, -5.486], [4.782, 8.298, -5.509], [3.188, 0.007, -5.519], [4.781, 2.752, -5.5], [4.783, 6.452, -4.886], [6.376, 9.209, -4.884], [4.782, 0.915, -4.875], [6.377, 3.678, -4.873], [1.594, 6.452, -4.886], [3.189, 9.209, -4.884], [1.594, 0.915, -4.875], [3.188, 3.677, -4.869], [4.783, 6.443, -2.917], [6.377, 9.204, -2.917], [4.783, 0.92, -2.917], [6.377, 3.682, -2.917], [1.594, 6.443, -2.917], [3.188, 9.204, -2.917], [1.594, 0.92, -2.917], [3.188, 3.682, -2.917], [0.0, 5.522, -2.277], [1.594, 8.284, -2.277], [0.0, 0.0, -2.277], [1.594, 2.761, -2.277], [3.188, 5.522, -2.277], [4.783, 8.284, -2.277], [3.188, 0.0, -2.277], [4.783, 2.761, -2.277], [0.0, 5.522, -0.32], [1.594, 8.284, -0.32], [0.0, 0.0, -0.32], [1.594, 2.761, -0.32], [3.188, 5.522, -0.32], [4.783, 8.284, -0.32], [3.188, 0.0, -0.32], [4.783, 2.761, -0.32], [4.783, 6.443, 0.32], [6.377, 9.204, 0.32], [4.783, 0.92, 0.32], [6.377, 3.682, 0.32], [1.594, 6.443, 0.32], [3.188, 9.204, 0.32], [1.594, 0.92, 0.32], [3.188, 3.682, 0.32], [4.783, 6.443, 2.277], [6.377, 9.204, 2.277], [4.783, 0.92, 2.277], [6.377, 3.682, 2.277], [1.594, 6.443, 2.277], [3.188, 9.204, 2.277], [1.594, 0.92, 2.277], [3.188, 3.682, 2.277], [0.0, 5.522, 2.917], [1.594, 8.284, 2.917], [0.0, 0.0, 2.917], [1.594, 2.761, 2.917], [3.188, 5.522, 2.917], [4.783, 8.284, 2.917], [3.188, 0.0, 2.917], [4.783, 2.761, 2.917], [-0.0, 5.55, 4.894], [1.594, 8.277, 4.89], [0.0, -0.012, 4.871], [1.594, 2.766, 4.86], [3.187, 5.549, 4.894], [4.782, 8.279, 4.889], [3.187, -0.012, 4.87], [4.782, 2.765, 4.863], [4.782, 6.46, 5.544], [6.377, 9.201, 5.527], [4.781, 0.911, 5.482], [6.377, 3.69, 5.453], [1.593, 6.459, 5.547], [3.187, 9.202, 5.526], [1.594, 0.915, 5.485], [3.187, 3.689, 5.455], [0.002, 3.709, 7.396], [3.185, 3.707, 7.398], [4.782, 0.912, 7.425], [1.592, 0.923, 7.429], [3.184, 9.188, 7.49], [0.002, 9.19, 7.492], [4.783, 2.758, 7.966], [1.592, 2.765, 7.997], [0.002, 0.002, 8.084], [3.184, -0.002, 8.09], [3.19, 5.496, 8.087], [4.781, 6.447, 7.556], [-0.004, 5.497, 8.092], [1.594, 6.447, 7.566], [4.779, 8.334, 8.195], [1.596, 8.331, 8.201], [4.789, 2.834, 9.878], [1.588, 2.847, 9.923], [0.008, 10.98, 10.009], [3.175, 11.005, 10.013], [4.779, 6.423, 10.528], [3.184, 5.494, 10.122], [0.002, 5.491, 10.131], [1.596, 6.41, 10.539], [4.809, 8.259, 10.211], [1.564, 8.237, 10.23], [4.787, 0.945, 10.517], [1.585, 0.963, 10.549], [3.208, 3.565, 10.626], [6.356, 3.569, 10.65], [6.377, 9.306, 10.962], [3.185, 9.371, 11.084], [4.761, 1.139, 12.24], [1.597, 1.144, 12.281], [3.321, 2.99, 12.812], [6.224, 2.981, 12.876], [1.585, 4.599, 12.899], [4.765, 4.777, 13.006], [4.754, 7.376, 13.048], [4.597, 9.67, 12.947], [1.76, 9.588, 12.961], [1.602, 7.314, 13.26], [6.382, 10.34, 14.435], [6.231, 8.039, 14.709], [3.321, 7.975, 14.751], [3.161, 10.297, 14.68], [3.198, 2.009, 14.944], [1.746, 3.809, 15.04], [4.634, 3.816, 15.102], [6.367, 2.198, 15.096], [6.348, 5.634, 15.728], [3.19, 5.66, 15.784], [4.812, 8.095, 16.734], [1.581, 8.072, 16.721], [4.784, 0.457, 17.167], [1.597, 0.662, 17.323], [6.526, 9.896, 17.277], [3.046, 9.884, 17.342], [4.766, 3.395, 17.724], [1.626, 3.455, 17.56], [4.934, 5.714, 17.771], [1.439, 5.774, 17.735], [6.515, 3.982, 19.267], [3.07, 4.054, 19.284], [6.384, 6.276, 19.544], [3.179, 6.365, 19.289], [4.927, 10.843, 19.377], [1.457, 10.833, 19.484], [6.382, 9.032, 19.429], [3.199, 9.224, 19.573], [6.332, 1.625, 19.984], [3.212, 1.568, 20.036], [4.793, 4.084, 21.348], [1.587, 4.082, 21.285], [4.769, 7.512, 22.193], [1.632, 7.433, 22.181], [6.321, 5.813, 22.375], [3.272, 5.773, 22.427], [4.826, 10.342, 22.221], [1.566, 10.321, 22.0], [4.906, 1.638, 21.955], [1.513, 1.646, 21.935]]}}], "notes_on_the_results": {"notes": ["the search could add or remove atoms at the chemical potentials given, as if from a reservoir, and the interface energy includes what that gained; had the two crystals been their only source, with pure elements left over, the same cells would give 1.78 J/m², or less if those elements reacted in turn"]}, "run_times": ["structure search with the learned potential PET-MAD (206 atoms): 1,363 s on 16 vCPUs (AMD EPYC).", "r²SCAN relaxation in our DFT code (206 atoms): 544 s on 16 vCPUs (AMD EPYC).", "r²SCAN single point in our DFT code (206 atoms): 602 s on 16 vCPUs (AMD EPYC)."]}